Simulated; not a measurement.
{"formula": "CaY2Ag6", "space_group": "P6/mmm", "property": "optical response and colour of a metal", "method": {"name": "r²SCAN", "program": "dft", "known_error": "In our tests on 21 metals, its reflectance near 633 nm missed the measured one by 4 percentage points in the median, but by 19 to 28 in copper, TiN and AuAl₂, and in an earlier test by 38 in VN."}, "notes": ["The spectrum is that of independent particles, without local fields or spin–orbit coupling. The free electrons' damping isn't calculated, but taken as 0.1 eV. The transitions between bands are smeared by 0.1 eV, and their lifetimes, which would smooth peaks and dips, are left out.", "A reflectance is a flat surface's at normal incidence, and the colour is that of its mirror reflection in daylight. They and ε are means over polarisations. The film is free-standing and has that mean ε, and the sunlight is AM1.5G. The sphere is far smaller than the wavelength, and a value for a range is a mean over photon energy.", "r²SCAN puts the filled d bands of Ag too high, so any transitions from them begin too low, in a true metal by some tenths of an eV.", "The lowest plasmon is taken as the first energy at which ε₁ rises through zero with an ε₂ under 2, or under 5 if that zero is sharp. The strongest peak of energy loss can lie far higher. Over 8 eV ε₁ often grazes zero, so the plasmon can be many eV wide, and another zero could have counted. Its energy hasn't been tested against measurement."], "values": {"unscreened_plasma_energy_of_free_electrons_eV": 4.53, "least_unscreened_plasma_energy_over_polarisations_eV": 3.52, "polarisation_of_plasmon_and_onset": "across c", "lowest_plasmon_eV": 9.72, "interband_onset_eV": null, "reflectance_percent": {"450 nm": 60, "550 nm": 69, "633 nm": 73, "650 nm": 73}, "permittivity_at_633_nm": {"ε1": -12, "ε2": 10}, "interband_ε2": {"0.5 eV": 74, "0.75 eV": 51, "1 eV": 34, "1.25 eV": 24, "1.5 eV": 17, "2 eV": 9.5, "3 eV": 4.5, "5 eV": 5.1}, "plasmonic_quality_−ε1/ε2_at_633_nm": 1.2, "colour_CIELAB": {"L*": 87, "a*": 0, "b*": 8, "C*": 8}, "sunlight_absorbed_by_an_opaque_piece_percent": 29, "daylight_through_a_10_nm_film_percent": 42, "width_of_hyperbolic_range_eV": 0.0, "absorption_of_a_small_sphere_in_water_um2_per_um3": {"400 to 700 nm": 38, "700 to 1350 nm": 4.2}, "mean_interband_ε2_from_800_to_2500_nm": 37}, "structure": {"cell": {"a": 8.163, "c": 3.494}, "sites": [["Ca", "1a", 0, 0, 0], ["Y", "2c", "1/3", "2/3", 0], ["Ag", "6k", 0.3344, 0, 0.5]], "relaxed_in": "r²SCAN", "starting_structure": "a guess, made by putting other elements into a known structure and scaling its cell"}, "ground_state": {"method": "r²SCAN", "program": "dft", "energy_above_hull_meV_per_atom": 56, "magnetic_order": "none"}, "notes_on_the_results": {"notes": ["The free electrons' plasma energy is 4.53 eV (5.0 across c and 3.5 along c). The plasmon is given for light polarised across c, where the crystal conducts best. That polarisation's ε₁ first rises through zero at 3.58 eV, but with an ε₂ of 3.4 that is too damped to count as a plasmon. With such a loss a zero counts only if its width is under a fifth of its energy, and this one's width is 1.42 eV. The lowest zero that is sharp, or has little loss, is the plasmon at 9.72 eV.", "Up to 8 eV, the mean ε₂ of the transitions between bands has a local peak of 5.6 at 5.8 eV. For light polarised across c, the ε₂ of the transitions between bands is already over 1 at 0.3 eV, the lowest energy that is looked at, so no onset is given. A clear window, in which it stays under 1 just above the plasmon, is looked for only where the plasmon lies under 5 eV.", "At 633 nm, by axis, ε is −13 + 8.5i across c and −10 + 14i along c. Depending on the polarisation, it reflects 76% across c and 65% along c, a contrast of 11 points.", "Between 0.5 and 5 eV, a small sphere of it in water absorbs with its most prominent peak at 2.97 eV, where its cross-section for each volume is 74 μm² per μm³ and ε is −2.9 + 3.4i for the polarisation that absorbs most. The sphere's plasmon needs ε₁ near −3.5 and a small ε₂.", "From 3.58 eV to 4.31 eV, ε₁ is negative for one polarisation and positive for another, and that is the widest of several such stretches. But to count as hyperbolic it has to be larger in size than ε₂ in both, and no such range is 0.05 eV wide. Within that stretch it comes nearest at 4.12 eV, where ε is 0.93 + 3.6i across c and −0.79 + 3.1i along c."]}, "run_times": {"this_property": ["r²SCAN single point with independent-particle optics (9 atoms, 351 k-points, 149 bands, k·p interpolation between the k-points): 85 s on 4 vCPUs (AMD EPYC)."]}}